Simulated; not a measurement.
{"formula": "Ba4AgCuO6", "space_group": "Cmcm", "property": "relaxed structure and formation energy", "method": {"name": "r²SCAN", "program": "dft", "known_error": "On oxides and halides in our tests, it missed measured formation enthalpies by 0.07 eV per atom and volumes by 1% on average. Its competing phases and elements may have used any of our builds. Put on one zero, their energies agreed within 0.13 meV per atom in nine of ten, but about one magnetic run in fifty ended in another state."}, "notes": ["A learned potential took the relaxation's first steps, and DFT finished it. No distortion of lower symmetry was looked for, except any that an order of spins or orbitals brings, so the crystal may be unstable against one.", "The hull is built from a list of measured and predicted phases of these elements, in the same method. Most of those were relaxed by a learned potential and then loosely by DFT, which in a few left the potential's cell as it was.", "In our tests the cohesive energies of 22 transition metals missed by 0.4 eV per atom on average, and a compound carries its elements' errors in proportion.", "A label such as Ba1 counts that element's sites, in the structure's order.", "The formation energy is relative to fcc Ag, bcc Ba, fcc Cu and O₂ molecules.", "Our list of phases has no other structure of this formula, so none was compared.", "r²SCAN binds monovalent Cu in oxides too weakly against divalent Cu and the metal, by about 0.1 eV for each Cu atom in our test against measurement. So it makes Cu₂O unstable against CuO and Cu, though the real one is stable.", "The gap in r²SCAN is typically 20 to 30% too narrow, by our tests."], "values": {"formation_energy_eV_per_atom": -2.143, "energy_above_hull_meV_per_atom": 0, "cohesive_energy_eV_per_atom": 4.81, "band_gap_eV": 1.41, "gap_is_direct": false, "least_direct_gap_eV": 1.53, "density_g_per_cm3": 6.4, "volume_Å3_per_atom": 17.66, "magnetic_order": "none", "dimensions_of_bonding": 3, "is_polar": false, "nearest_neighbours_Å": {"Cu–O": 1.84, "Ag–O": 2.1, "Ba–O": 2.59}, "neighbours": {"Ag": "4 O (2 at 2.10 and 2 at 2.49 Å, the nearest two 178° apart) [AgO₄, with angles of 85, 91 and 178°]", "Ba1 and Ba2": "7 O at 2.59 to 2.99 Å", "Cu": "4 O (2 at 1.84 and 2 at 1.90 Å) [CuO₄ square]", "O1": "1 Cu at 1.90 Å and 5 Ba (1 at 2.74 and 4 at 2.85 Å)", "O2": "1 Cu at 1.84 Å, 1 Ag at 2.49 Å and 4 Ba (2 at 2.66 and 2 at 2.75 Å)", "O3": "1 Ag at 2.10 Å and 5 Ba at 2.59 to 2.99 Å"}, "shortest_distances_of_other_pairs_Å": {"Ag–Ba": 3.35, "Ba–Cu": 3.41, "Ag–Cu": 3.73, "Ba–Ba": 3.76}, "lowest_mixture_of_other_formulas": [{"formula": "Ba4Cu2O7", "space_group": "P2_1/c", "share_of_atoms": 0.542, "formation_energy_eV_per_atom": -2.115, "structure_is_by_analogy": true}, {"formula": "Ba2AgO3", "space_group": "Immm", "share_of_atoms": 0.25, "formation_energy_eV_per_atom": -2.044, "structure_is_by_analogy": true}, {"formula": "BaO", "space_group": "Fm-3m", "share_of_atoms": 0.167, "formation_energy_eV_per_atom": -2.759, "structure_is_from": "the Materials Project"}, {"formula": "Ag", "share_of_atoms": 0.042}], "energy_above_that_mixture_meV_per_atom": -26}, "structure": {"cell": {"a": 13.126, "b": 5.708, "c": 11.317}, "sites": [["Ag", "4c", 0, 0.4267, 0.25], ["Ba", "8e", 0.3529, 0, 0], ["Ba", "8g", 0.1434, 0.9415, 0.25], ["Cu", "4a", 0, 0, 0], ["O", "8e", 0.1445, 0, 0], ["O", "8f", 0, 0.2509, 0.6015], ["O", "8g", 0.1599, 0.4194, 0.25]], "relaxed_in": "r²SCAN", "before_relaxation": {"source": "a guess, made by putting other elements into another crystal's structure, and relaxing or resizing it with learned potentials", "space_group": "Cmcm", "cell": {"a": 13.11, "b": 5.709, "c": 11.328}, "sites": [["Ag", "4c", 0, 0.4283, 0.25], ["Ba", "8e", 0.3532, 0, 0], ["Ba", "8g", 0.1437, 0.9428, 0.25], ["Cu", "4a", 0, 0, 0], ["O", "8e", 0.1455, 0, 0], ["O", "8f", 0, 0.2497, 0.6018], ["O", "8g", 0.16, 0.421, 0.25]]}}, "notes_on_the_results": {"notes": ["Through its 4 O, Ag shares faces with 2 Ba, edges with 4 Ba, and corners with 4 Ba and 2 Cu. Through its 7 O, Ba1 shares faces with 2 Ba, edges with 2 Ag, 7 Ba and 2 Cu, and corners with 6 Ba and 1 Cu. Through its 7 O, Ba2 shares faces with 1 Ag and 2 Ba, edges with 7 Ba and 2 Cu, and corners with 2 Ag and 6 Ba. Through its 4 O, Cu shares edges with 8 Ba, and corners with 2 Ag and 2 Ba.", "The relaxed crystal is itself among the listed phases, one built by analogy with a form of Ba₄AgAuO₆.", "No moments survive from a start with parallel spins.", "The band gap is indirect, from a point near k = (0, 0.24, 0) to a point near k = (1, 0, 0.33). The least direct gap lies at a point near k = (0, 0.28, 0). Here k is in the reciprocal axes of the conventional cell."]}, "run_times": {"relaxation_and_ground_state": ["The learned potential PET-MAD, first guess at the structure, which DFT may not use (24 atoms): 10 s on 4 vCPUs (Intel Xeon).", "r²SCAN single point (24 atoms, 24 k-points, spin-polarised): 34 s on 4 vCPUs (AMD EPYC).", "r²SCAN single point (24 atoms, 120 k-points): 16 s on 16 vCPUs (AMD EPYC).", "r²SCAN relaxation (24 atoms, 24 k-points, 5 steps): 14 s on 16 vCPUs (AMD EPYC).", "r²SCAN single point with band energies, 2 runs (24 atoms, 24 k-points): 10 s (bands at 30 k-points) and 17 s (bands at 51 k-points) on 16 vCPUs (AMD EPYC).", "r²SCAN single point with band energies (24 atoms, 24 k-points, bands at 10 k-points): 23 s on 4 vCPUs (AMD EPYC).", "Together these used 20 vCPU-minutes."]}}